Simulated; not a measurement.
{"formula": "InNpBr4", "space_group": "C2/c", "property": "electric field gradients and quadrupole couplings", "method": {"name": "r²SCAN+U (U = 1 eV on Np)", "program": "dft", "known_error": "In our tests on 74 crystals, none a known magnet or with a U, 83 quadrupole couplings lay typically 10% from the measured ones, but small ones can be far off, and in four salts with nearly degenerate d orbitals Fe's Mössbauer splittings were mostly 1.6 to 3 times too large."}, "notes": ["The gradients are for atoms at rest. Vzz is the tensor's principal value of largest size. A coupling is the size of eQVzz/h, for the isotope's tabulated quadrupole moment Q (Stone, IAEA, INDC(NDS)-0833, 2021). A site's number counts its element's sites in the structure's order.", "Spin–orbit coupling is left out, which can move the gradients at and beside In and Np. In our tests it moved some heavy elements' by next to nothing, and Bi's in Bi₂Se₃ by over half.", "The gradients are those of the magnetic state, whose order, uneven filling of the orbitals or slight distortion can give a site a gradient or an asymmetry that the structure's symmetry forbids. Where it makes a site's atoms differ, the largest is given. An NQR line leaves out the hyperfine field of that order, which would split it.", "The remaining notes are on the crystal's structure and ground state.", "The ground state's moments on neptunium are the spins alone, without the orbital moments that spin–orbit coupling brings. The real moments on neptunium, and their order, may be quite different, or they may vanish.", "r²SCAN+U can choose the wrong magnetic order, or give one to a crystal that really has none."], "caution": "Some of these results are doubtful; see the notes after them.", "values": {"sites": {"In": {"Vzz_1e21_V_per_m2": -1.76, "asymmetry": 0.36, "isotope": "115In", "quadrupole_coupling_size_MHz": 32.8, "highest_NQR_line_MHz": 5.41}, "Np": {"Vzz_1e21_V_per_m2": null}, "Br1": {"Vzz_1e21_V_per_m2": -8.59, "asymmetry": 0.89, "Vzz_axis": "at 81° to its shortest bond (to Np)", "isotope": "79Br", "quadrupole_coupling_size_MHz": 64.1, "highest_NQR_line_MHz": 36.1}, "Br2": {"Vzz_1e21_V_per_m2": -8.65, "asymmetry": 0.29, "Vzz_axis": "at 90° to its shortest bond (to Np)", "isotope": "79Br", "quadrupole_coupling_size_MHz": 64.6, "highest_NQR_line_MHz": 32.7}}}, "structure": {"cell": {"a": 10.001, "b": 15.486, "c": 7.352, "beta": 126.91}, "sites": [["In", "4e", 0, 0.1514, 0.25], ["Np", "4e", 0, 0.5855, 0.25], ["Br", "8f", 0.1594, 0.2845, 0.6672], ["Br", "8f", 0.223, 0.4634, 0.2305]], "relaxed_in": "r²SCAN+U (U = 1 eV on Np)", "starting_structure": "a calculated one from the Alexandria database"}, "ground_state": {"method": "r²SCAN+U", "program": "dft", "energy_above_hull_meV_per_atom": 47, "magnetic_order": "antiferromagnetic", "kind_of_order_is_decided_in_this_method": false}, "notes_on_the_results": {"notes": ["In 10²¹ V/m², Vzz comes out as −17.5 (asymmetry 0.69) at Np. That isn't given as a value, since the f shell may be partly filled, and this calculation can't be relied on for which of its orbitals are filled.", "By Löwdin's projections, Br1's p orbital along the axis of Vzz holds 1.87 electrons, and the two across it 1.75 each on average; Br2's p orbital along the axis of Vzz holds 1.84 electrons, and the two across it 1.75 each on average. These counts move charge from anions to cations, so they compare only between sites with like neighbours, and to about 0.03 electron. In our tests an imbalance of under 0.2 electron followed the gradient poorly.", "Where the asymmetry is near 1, Vzz's sign and axis say little.", "The remaining notes are on the crystal's structure and ground state.", "The magnetic order is undecided, since the lowest states are too close to rank with confidence.", "The gap depends on the order: in r²SCAN+U and on the same k-points, another state, with a net moment of 4.0 μB per formula unit, has a gap that is 0.11 eV narrower.", "The electrons with a U may settle in several states, and this is the lowest that a search found in this cell."]}, "run_times": {"this_property": ["r²SCAN+U single point with electric field gradients (12 atoms, 90 k-points, spin-polarised): 2.2 min on 16 vCPUs (Intel Xeon).", "r²SCAN+U single point (12 atoms, 90 k-points, spin-polarised): 83 s on 16 vCPUs (Intel Xeon).", "Together these used 57 vCPU-minutes."]}}